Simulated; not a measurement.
{"material": "amorphous Si₇₃Al₁₇Ge₁₀ oxide", "nominal_atomic_percent": {"Al": 5.83, "Ge": 3.43, "O": 65.69, "Si": 25.04}, "how_its_cells_were_made": "The learned potential PET-MAD-S 1.6 cooled 6 melts of about 100 atoms (starting temperature 4200 to 4500 K) at 93 to 99 K/ps, with its pressure corrected to DFT's, to 45% of their starting temperature, and then to 300 K in a few ps. VASP, in r²SCAN+rVV10 without spin, then relaxed each glass's atoms and volume at 0 K. Springs kept the hot anions from pairing. So fast a quench leaves more disorder than a real glass has, and the composition may really crystallise or unmix.", "cell": "Number 3 of 6. One cell's values scatter about the glass's.", "atoms_in_the_cell": {"Al": 6, "Ge": 3, "O": 65, "Si": 25}, "structure": {"method": "A learned potential's quench, last relaxed in r²SCAN+rVV10 by our DFT code.", "cubic_cell_side_angstrom": 11.078, "positions_angstrom": {"Al": [[10.07, 10.71, 10.25], [10.57, 4.53, 4.81], [1.64, 10.89, 1.06], [0.06, 2.18, 2.74], [0.51, 8.38, 10.35], [2.8, 8.93, 2.55]], "Ge": [[9.95, 7.17, 3.51], [5.72, 3.12, 1.59], [3.01, 6.37, 1.0]], "O": [[3.42, 5.7, 10.54], [8.39, 6.34, 11.07], [9.43, 5.68, 4.18], [6.97, 8.5, 0.88], [5.96, 10.52, 10.65], [6.19, 0.45, 5.85], [0.77, 3.08, 10.03], [7.97, 7.34, 5.77], [2.08, 6.21, 7.85], [5.44, 10.79, 3.39], [9.18, 7.73, 2.05], [2.95, 1.9, 8.22], [5.14, 8.03, 6.19], [4.5, 6.55, 1.84], [1.52, 10.8, 8.0], [7.36, 2.6, 1.54], [10.91, 6.8, 10.52], [4.35, 4.01, 8.81], [7.61, 1.18, 3.8], [0.37, 10.0, 0.19], [6.2, 0.85, 8.43], [8.54, 10.04, 10.51], [4.37, 7.34, 8.64], [7.6, 11.02, 1.61], [9.6, 4.27, 10.07], [8.95, 9.54, 6.82], [4.68, 1.73, 1.78], [2.03, 5.08, 1.66], [0.29, 8.68, 6.86], [3.62, 8.43, 3.95], [9.66, 1.63, 2.1], [7.48, 9.67, 4.56], [3.99, 10.62, 8.97], [3.13, 3.09, 11.02], [0.71, 5.24, 5.78], [3.44, 10.45, 1.59], [5.4, 4.22, 2.89], [2.81, 8.67, 7.13], [10.0, 1.36, 10.06], [5.47, 4.02, 0.12], [2.03, 8.24, 9.59], [0.52, 6.67, 3.04], [8.47, 4.91, 7.02], [6.14, 9.27, 8.28], [9.41, 7.19, 7.93], [1.4, 10.13, 2.8], [7.04, 6.19, 2.21], [0.55, 1.23, 4.07], [5.41, 6.45, 4.26], [9.88, 8.58, 4.52], [5.05, 2.57, 6.76], [3.12, 6.35, 5.46], [6.76, 6.72, 7.93], [0.32, 3.9, 3.25], [1.74, 10.36, 5.43], [1.24, 1.66, 1.34], [3.11, 0.79, 3.74], [10.03, 2.92, 7.97], [10.49, 9.31, 9.14], [7.67, 2.4, 6.94], [9.69, 3.21, 5.42], [2.14, 0.73, 10.4], [10.41, 5.05, 1.25], [2.85, 4.0, 6.62], [2.27, 7.93, 1.21]], "Si": [[4.28, 7.36, 4.98], [7.86, 7.2, 1.26], [5.6, 7.84, 7.73], [7.28, 10.01, 0.38], [0.55, 5.23, 2.27], [1.66, 0.12, 4.07], [9.85, 5.65, 10.91], [2.79, 7.57, 8.37], [1.78, 2.28, 10.95], [4.23, 0.44, 2.63], [4.1, 4.24, 10.37], [2.15, 5.46, 6.41], [8.11, 1.34, 2.25], [5.61, 10.57, 9.08], [5.59, 5.84, 2.8], [8.15, 6.48, 7.14], [6.69, 11.07, 4.4], [3.79, 3.14, 7.57], [10.28, 2.87, 9.55], [1.58, 9.64, 6.84], [8.53, 8.82, 5.4], [6.31, 1.58, 6.99], [10.01, 8.68, 7.72], [8.96, 3.36, 6.83], [2.69, 0.44, 8.83]]}}, "density": {"method": "The volume that VASP's r²SCAN+rVV10 gave after the learned potential's quench.", "known_error": "It was 4% from the measured density (root mean square) in 45 oxide glasses and dense films.", "g_per_cm3": 2.59}, "thermal_conductivity": {"method": "Calculated by the harmonic theory of Allen and Feldman, in r²SCAN+rVV10 without spin, by our plane-wave PAW DFT code. That relaxed the cell's atoms again at its volume, to 0.003 eV/Å, and found its force constants by perturbation theory, at 500 eV and Γ. They were interpolated to 4×4×4 wavevectors, with the long-ranged forces of the Born charges. A mode's diffusivity sums its couplings to the others by the heat flux, and we gave that sum's delta function a Gaussian's standard deviation of 1.5 meV, which is four spacings of the lower half of the modes. The modes have Bose–Einstein statistics, and the structure is frozen at every temperature. Anharmonicity, the long free paths of sound waves, any electrons' heat and a film's interfaces are left out.", "known_error": "It usually reads low, and it failed its check on films. For about 55 bulk oxide glasses at room temperature, it gave a median 0.8 of the measured value, and 0.65 to 1.1 for eight in ten. About a quarter of those were measured as diffusivities, which we multiplied by our own heat capacities. For 19 oxide and nitride films the median was 0.8 too, but that range was 0.5 to 1.6, and it predicted the changes between one laboratory's films no better than assuming none. In–Zn and In–Ga–Zn oxides read 0.45 to 0.75, and no oxide of Hf or Zr could be checked. Other temperatures are nearly unchecked, and the cold values can be much lower still, as Si₃N₄'s was at 100 K.", "at_300_k_w_per_m_k": 0.975, "along_x_y_and_z_at_300_k_w_per_m_k": [0.955, 1.07, 0.905], "by_temperature_w_per_m_k": {"100 K": 0.486, "150 K": 0.677, "200 K": 0.809, "250 K": 0.904, "300 K": 0.975, "400 K": 1.07, "500 K": 1.13, "600 K": 1.17}}, "dielectric_response": {"method": "Perturbation theory in r²SCAN+rVV10 by our DFT code, on a shifted 2×2×2 mesh, with the ions' part from the harmonic modes at Γ. One soft mode can dominate that part in a cell.", "known_error": "These weren't themselves checked against measurements. In 356 oxide cells both constants were a median 2% above those of a method in VASP, whose static constant erred by about 25% against measured oxides. That one was 1.6 to 1.8 times too high for five of nine films with much La or Zr, and only 0.4 to 0.6 of the four highest measured constants, those of Nb₂O₅, SrTa₂O₆, LaLuO₃ and a bismuth borate.", "electronic_dielectric_constant": 2.33, "static_dielectric_constant": 4.61, "mean_born_charges_e": {"Al": 2.74, "Ge": 3.12, "O": -1.65, "Si": 3.25}}, "run_times": ["r²SCAN+rVV10 relaxation, perturbation theory with a field and Allen–Feldman sums in our DFT code (99 atoms): 352 s on 16 vCPUs (AMD EPYC)."]}